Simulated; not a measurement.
{"formula": "Sr2Ga2Al3", "space_group": "C2/m", "property": "relaxed structure and formation energy", "method": {"name": "r²SCAN", "program": "dft", "known_error": "On alloys and other crystals with few anions or none in our tests, it missed measured formation enthalpies by 0.05 eV per atom and volumes by 1.5% on average. Its competing phases and elements may have used any of our builds. Put on one zero, their energies agreed within 0.13 meV per atom in nine of ten, but about one magnetic run in fifty ended in another state."}, "notes": ["A learned potential took the relaxation's first steps, and DFT finished it. No distortion of lower symmetry was looked for, except any that an order of spins or orbitals brings, so the crystal may be unstable against one.", "The hull is built from a list of measured and predicted phases of these elements, in the same method. Most of those were relaxed by a learned potential and then loosely by DFT, which in a few left the potential's cell as it was.", "The states at the Fermi level are averaged over about 0.1 eV.", "A label such as Al1 counts that element's sites, in the structure's order.", "The formation energy is relative to fcc Sr (ferromagnetic in r²SCAN, unlike the real metal; the moments lower that metal by about 8 meV per Sr atom), α-Ga and fcc Al.", "Our list of phases has no other structure of this formula, so none was compared."], "values": {"formation_energy_eV_per_atom": -0.331, "energy_above_hull_meV_per_atom": 89, "cohesive_energy_eV_per_atom": 3.19, "band_gap_eV": 0.0, "states_at_fermi_level_per_eV_per_atom": 0.4, "unenhanced_sommerfeld_coefficient_mJ_per_K2_per_mol_of_atoms": 0.95, "density_g_per_cm3": 3.72, "volume_Å3_per_atom": 25.25, "magnetic_order": "none", "dimensions_of_bonding": 3, "is_polar": false, "nearest_neighbours_Å": {"Al–Al": 2.57, "Ga–Al": 2.61, "Sr–Ga": 3.31}, "neighbours": {"Sr": "5 Ga at 3.31 to 3.75 Å and 7 Al at 3.37 to 3.70 Å", "Ga": "4 Al (2 at 2.61 and 2 at 2.74 Å), 5 Sr at 3.31 to 3.75 Å and 1 Ga at 3.49 Å", "Al1": "2 Al at 2.59 Å, 4 Ga at 2.74 Å and 4 Sr at 3.70 Å", "Al2": "2 Al at 2.57 and 2.59 Å, 2 Ga at 2.61 Å and 5 Sr (2 at 3.37, 2 at 3.49 and 1 at 3.50 Å)"}, "lowest_mixture_of_other_formulas": [{"formula": "SrGaAl", "space_group": "P-6m2", "share_of_atoms": 0.643, "formation_energy_eV_per_atom": -0.458, "structure_is_from": "the Materials Project"}, {"formula": "SrGaAl3", "space_group": "I4mm", "share_of_atoms": 0.357, "formation_energy_eV_per_atom": -0.352, "structure_is_from": "Alexandria"}], "energy_above_that_mixture_meV_per_atom": 89}, "structure": {"cell": {"a": 12.134, "b": 4.231, "c": 7.048, "beta": 102.26}, "sites": [["Sr", "4i", 0.3297, 0, 0.2595], ["Ga", "4i", 0.3847, 0, 0.8034], ["Al", "2a", 0, 0, 0], ["Al", "4i", 0.0635, 0, 0.3751]], "relaxed_in": "r²SCAN", "before_relaxation": {"source": "a calculated one from the Alexandria database", "space_group": "C2/m", "cell": {"a": 12.119, "b": 4.266, "c": 7.076, "beta": 103.48}, "sites": [["Sr", "4i", 0.3327, 0, 0.2559], ["Ga", "4i", 0.3797, 0, 0.7998], ["Al", "2a", 0, 0, 0], ["Al", "4i", 0.0663, 0, 0.38]]}}, "notes_on_the_results": {"notes": ["No moments survive from a start with parallel spins."]}, "run_times": {"relaxation_and_ground_state": ["The learned potential PET-MAD, first guess at the structure, which DFT may not use (7 atoms): 9 s on 4 vCPUs (AMD EPYC).", "r²SCAN single point, 3 runs (7 atoms): from 12 s (200 k-points, light settings) to 20 s (200 k-points, spin-polarised, light settings) on 4 vCPUs (AMD EPYC), summing to 49 s.", "r²SCAN single point (7 atoms, 560 k-points): 11 s on 16 vCPUs (AMD EPYC).", "r²SCAN relaxation (7 atoms, 225 k-points, 6 steps): 9 s on 16 vCPUs (AMD EPYC).", "r²SCAN single point with band energies (7 atoms, 288 k-points, bands at 348 k-points): 10 s on 16 vCPUs (AMD EPYC).", "Together these used 12 vCPU-minutes."]}}